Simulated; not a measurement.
{"formula": "ErCuAs2", "space_group": "P4/nmm", "property": "optical response and colour of a metal", "method": {"name": "r²SCAN", "program": "our DFT code", "known_error": "In our tests on 21 metals, its reflectance near 633 nm missed the measured one by 4 percentage points in the median, but by 19 to 28 in copper, TiN and AuAl₂, and in an earlier test by 38 in VN."}, "notes": ["The spectrum is that of independent particles, without local fields or spin–orbit coupling. The free electrons' damping isn't calculated, but taken as 0.1 eV. The transitions between bands are smeared by 0.1 eV, and their lifetimes, which would smooth peaks and dips, are left out.", "A reflectance is a flat surface's at normal incidence, and the colour is that of its mirror reflection in daylight. They and ε are means over polarisations. The film is free-standing and has that mean ε, and the sunlight is AM1.5G. The sphere is far smaller than the wavelength, and a value for a range is a mean over photon energy. The dip is the lowest clear local minimum from 390 to 750 nm, and its place is only rough.", "r²SCAN puts the filled d bands of Cu too high, so any transitions from them begin too low, in a true metal by some tenths of an eV. The 4f electrons of Er are held in the core, so every transition from or to them is missing.", "The lowest plasmon is taken as the first energy at which ε₁ rises through zero with an ε₂ under 2, or under 5 if that zero is sharp. The strongest peak of energy loss can lie far higher. Over 8 eV ε₁ often grazes zero, so the plasmon can be many eV wide, and another zero could have counted. Its energy hasn't been tested against measurement.", "The remaining notes are on the crystal's structure and ground state.", "Er is calculated as trivalent, with its 4f electrons held in the core, so their moment and levels are left out. Its PAW file is pslibrary's, regenerated with an added f projector that was set by agreement with VASP."], "values": {"unscreened_plasma_energy_of_free_electrons_eV": 5.4, "least_unscreened_plasma_energy_over_polarisations_eV": 1.29, "polarisation_of_plasmon_and_onset": "across c", "lowest_plasmon_eV": 17.38, "interband_onset_eV": null, "reflectance_percent": {"450 nm": 38, "550 nm": 44, "633 nm": 49, "650 nm": 49}, "permittivity_at_633_nm": {"ε1": 2.5, "ε2": 13}, "dip_in_reflectance": {"wavelength_nm": 470, "reflectance_percent": 37}, "interband_ε2": {"0.5 eV": 24, "0.75 eV": 20, "1 eV": 12, "1.25 eV": 11, "1.5 eV": 11, "2 eV": 12, "3 eV": 13, "5 eV": 7.9}, "colour_CIELAB": {"L*": 72, "a*": 4, "b*": 7, "C*": 8}, "sunlight_absorbed_by_an_opaque_piece_percent": 46, "daylight_through_a_10_nm_film_percent": 37, "width_of_hyperbolic_range_eV": 0.96, "absorption_of_a_small_sphere_in_water_um2_per_um3": {"400 to 700 nm": 16, "700 to 1350 nm": 6.0}, "mean_interband_ε2_from_800_to_2500_nm": 15}, "structure": {"origin_choice": 2, "cell": {"a": 3.857, "c": 9.806}, "sites": [["Er", "2c", 0.25, 0.25, 0.2647], ["Cu", "2a", 0.75, 0.25, 0], ["As", "2b", 0.75, 0.25, 0.5], ["As", "2c", 0.25, 0.25, 0.8394]], "relaxed_in": "r²SCAN", "starting_structure": "a measured one from the Crystallography Open Database"}, "ground_state": {"method": "r²SCAN", "program": "our DFT code", "energy_above_hull_meV_per_atom": 0, "magnetic_order_without_4f_moments": "none"}, "notes_on_the_results": {"notes": ["The free electrons' plasma energy is 5.40 eV (6.5 across c and 1.3 along c). The plasmon is given for light polarised across c, where the crystal conducts best. That polarisation's ε₁ first rises through zero at 2.37 eV, but with an ε₂ of 8.5 that is too damped to count as a plasmon. The lowest zero that is sharp, or has little loss, is the plasmon at 17.38 eV.", "Up to 8 eV, the mean ε₂ of the transitions between bands has a local peak of 15 at 4.0 eV. For light polarised across c, the ε₂ of the transitions between bands is already over 1 at 0.3 eV, the lowest energy that is looked at, so no onset is given. A clear window, in which it stays under 1 just above the plasmon, is looked for only where the plasmon lies under 5 eV.", "At 633 nm, by axis, ε is −3.1 + 12i across c and 14 + 14i along c. Depending on the polarisation, it reflects 52% across c and 43% along c, a contrast of 8 points by the unrounded values.", "Between 0.5 and 5 eV, a small sphere of it in water absorbs with its most prominent peak at 2.32 eV, where its cross-section for each volume is 20 μm² per μm³ and ε is −0.66 + 8.7i for the polarisation that absorbs most. By 5 eV that cross-section has risen further, to 60. The sphere's plasmon needs ε₁ near −3.5 and a small ε₂.", "From 0.41 eV to 1.37 eV the crystal is hyperbolic: ε₁ is negative for one polarisation and positive for another, and in both larger in size than ε₂. The loss matters least at 0.84 eV, where ε is −56 + 27i across c and 17 + 8.8i along c. Its lower end is set by the positive ε₁, and just beyond it ε is 11 + 12i along c. Its upper end is set by the negative ε₁, and just beyond it ε is −13 + 13i across c."]}, "run_times": {"this_property": ["Our DFT code, r²SCAN single point with independent-particle optics (8 atoms, 384 k-points, 54 empty bands): 38 min on 4 vCPUs (AMD EPYC)."]}}